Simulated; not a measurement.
{"formula": "Sc5S7", "space_group": "C2/m", "property": "surface energy and work function", "of": {"face": "(0 1 0)", "termination": "Sc5S7, with Sc5S7 at 1.79 Å beneath it as cut"}, "method": {"name": "r²SCAN on a slab", "program": "dft", "known_error": "In our r²SCAN tests, work functions were 0.2 eV too low on average and up to 0.7 (37 faces of 16 crystals), and five elements' mean surface energies within 21% of measurement; compounds' are untested."}, "notes": ["The surface stress is rough: in our test on one face of a metal, it went from 0.8 to 1.9 N/m with the mesh and the thickness.", "The cut breaks 18.6 Sc–S (2.52 to 2.81 Å) bonds per nm², for the two new faces together.", "The slab is bare and stoichiometric. A learned potential (PET-OMat) chose its cut and starting positions, from which r²SCAN relaxed it. A reconstruction may have been missed, and no other thickness was tried."], "structure": {"cell": {"a": 12.052, "b": 3.58, "c": 11.069, "beta": 104.26}, "sites": [["Sc", "2a", 0, 0, 0], ["Sc", "4i", 0.1123, 0, 0.4224], ["Sc", "4i", 0.3003, 0, 0.1852], ["S", "2d", 0, 0.5, 0.5], ["S", "4i", 0.0401, 0, 0.7857], ["S", "4i", 0.2592, 0, 0.6453], ["S", "4i", 0.3419, 0, 0.9489]], "relaxed_in": "r²SCAN", "starting_structure": "a calculated one, made by putting other elements into a structure from the Materials Project or the Crystallography Open Database and relaxing it with the learned potential PET-OMat", "slab": {"atoms": 72, "thickness_A": 10.7, "surface_cell": {"a": 11.07, "b": 12.05, "gamma": 75.7}}}, "values": {"surface_energy_J_per_m2": 1.15, "work_function_eV": 3.99, "tensile_surface_stress_averaged_over_directions_N_per_m": 0.8, "outer_atoms_move_out_from_slab_middle_A": {"Sc": {"least": -0.48, "greatest": -0.28}, "S": {"least": 0.02, "greatest": 0.38}}}, "ground_state": {"method": "r²SCAN", "program": "dft", "energy_above_hull_meV_per_atom": 51, "magnetic_order": "none"}, "run_times": {"this_property": ["The learned potential PET-OMat, first guess at the structure, which DFT may not use (12 atoms): 12 s on 4 vCPUs (AMD EPYC).", "The learned potential PET-OMat, screening and relaxations of candidate slabs, 3 runs (at most 112 atoms): from 99 s (1 face) to 6.3 min (15 faces) on 16 vCPUs (AMD EPYC), summing to 10 min.", "r²SCAN relaxation in a fixed cell, 4 runs (cell with vacuum): from 21 s (12 atoms, 66 k-points, 4 steps) to 56 s (72 atoms, 12 k-points, 5 steps) on 16 vCPUs (AMD EPYC), summing to 2.2 min.", "r²SCAN single point, 5 runs: from 14 s (12 atoms, 144 k-points, cell with vacuum) to 55 s (72 atoms, 25 k-points, cell with vacuum) on 16 vCPUs (AMD EPYC), summing to 2.8 min.", "r²SCAN single point, 2 runs (12 atoms): 73 s (912 k-points) and 1.9 min (1,008 k-points) on 4 vCPUs (Intel Xeon 6975P-C).", "Together these used 4.3 vCPU-hours.", "These runs were for 4 cuts of its faces together."]}}